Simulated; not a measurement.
{"subject": "A step of wet etching: the Ge–Ge bond of GeH₂(GeH₃)–GeH₃, attacked in water by water, with 4 further water molecules", "context": "The cluster is a free molecule that stands for one site of germanium, with no lattice to hold it. The etchant is met in rinses and every aqueous bath. Clusters and etchants are crossed systematically, so this needn't be a workable etch, and one step's rate isn't a film's etch rate.", "cluster_smiles": "[GeH3][GeH2:1][GeH3:2]", "etchant_smiles": "[OH2:3]", "numbered_atoms": "1 is the centre, 2 leaves it, and 3 or an atom like it attacks. Protons on N, O, S and halogens are free to move, so the names are of the starting forms.", "total_charge": 0, "method": {"search": "A learned potential (OrbMol-v2), with a correction for the solvent that we fitted to DFT, searched at random for the complexes, intermediates and saddles, with protons passing directly or by way of the other molecules. It kept only paths on which the named etchant breaks the named bond, though a water may bind the centre too, and which leave the cluster's other bonds whole. So an attack by another of the molecules, on another bond or on a capping group may be faster. Most of that search ran on a quicker network that we taught to copy the potential, which then refined the lowest. All structures are closed shells, so no path by way of radicals, or of the solid's own electrons and holes, was searched.", "structures_and_vibrations": "B3LYP-D4 in PySCF, in a C-PCM continuum of water with SMD's radii (but at least 2 Å for metals), then converged the lowest candidates, followed each saddle downhill to both its ends by relaxations in short steps, and gave the vibrations, by differences of its forces. Its basis is def2-SVP on H to F, and def2-TZVP on heavier atoms without the main groups' f functions, with diffuse functions on N, chalcogens and halogens. Every structure, vibration and energy here is from DFT or beyond. ", "energies": "Final energies are single points by PySCF, in the def2-TZVPD basis with density fitting, in SMD's continuum of water at 25 °C, with SMD18's radii for Br and I and at least 2 Å for each metal. Elements past Kr have def2's scalar-relativistic core potentials, and there is no other relativity, no spin–orbit coupling and no counterpoise correction. The second continuum is C-PCM, with 1.2 times the van der Waals radii (1.32 Å for H, and at least 2.4 Å for metals) and no surface tensions. The values in a vacuum are on the same structures. There most ions with two or more negative charges don't bind their last electrons, which only the basis holds in. CCSD(T) is a composite estimate of its basis limit in a vacuum, with ωB97M-V's solvation energy added: Hartree–Fock in quadruple zeta, MP2's correlation extrapolated from triple and quadruple zeta (both by PySCF), and Psi4's DLPNO-CCSD(T) less its local MP2 in triple zeta, with its normal cut-offs, but for a tight one on pairs and looser ones on triples. The bases are jun-cc-pV(n+d)Z for H, B to F and Al to Cl, cc-pwCVnZ for the d block, and aug-cc-pwCVnZ less its highest diffuse shell for the heavier p block, with core potentials from Cu on. The d block's outer cores and the heavier p block's d shells are correlated, and other cores are frozen. On 14 small reactions of ours, the local approximation was 0.014 eV (0.6% of their mean size) from canonical CCSD(T) on average, and at most 0.04 eV (3%), and bound every complex a little too weakly.", "charges_and_bond_orders": "Charges, Wiberg's bond orders (both in intrinsic atomic orbitals) and frontier levels are ωB97M-V's in SMD. Atoms are numbered by their lines in that point's own structure, and angles are in degrees.", "free_energies": "A free energy adds to each method's energy the zero-point and thermal terms of a rigid rotor and harmonic oscillator, with Grimme's free-rotor entropy for soft modes, at 1 mol/L. Each state is the lowest arrangement that was found for it, with no symmetry number or entropy of conformers, so values are for one bond. Changes of conformer and of hydrogen bonds, the moves of protons away from an intermediate's centre or within the reactants' and products' complexes, and a metal's uptake of water are all taken to be fast.", "barriers_and_rates": "The barrier is the largest rise in free energy along the path, from the separate reactants, their complex, or any intermediate that is reached before that rise's top. B3LYP-D4, with estimated thermal terms, judges which minima off the path are so reached. But where such a minimum seemed deep enough to raise the barrier, and its way in lay within about 30 kJ/mol of that top, ωB97M-V at 25 °C settles it for all methods. Every method's barrier is along the path that is lowest by ωB97M-V, which needn't be its own lowest. Rates are Eyring's, with no tunnelling or recrossing. The continuum is that of pure water at 25 °C at every temperature, which is a rough stand-in for a hot or concentrated bath, and its own entropy is counted in the energy. Bringing molecules together costs a gas's entropy here, so a barrier from the separate reactants probably grows too fast with temperature, by roughly 15 kJ/mol in 100 K, and these rates give no reliable activation energy."}, "known_errors": "These calculations missed their check against measurements, in every method. On 31 measured rates of molecules in water, ωB97M-V's barriers are 13 kJ/mol (17%) off on average, which is over a hundredfold in rate. It orders 49 of 53 clearly different pairs of molecules' rates rightly, but its differences are about as far off as the measured ones are large. Against 19 etch rates of Si, Ge and their compounds, each taken as one site's barrier, it's 27 kJ/mol (30%) off, and orders only 16 of 21 clear pairs rightly, so it doesn't predict selectivities. Its 22 activation energies are 30 kJ/mol (51%) too low on average. No molecule tested an oxidation, fluoride's attack on Si, or any bond of Si or Ge but Si–O, and nothing tested HfO₂, ZrO₂, a low-k film or any III–V compound but AlN. For bonds of Ge, ωB97M-V rightly makes SiGe slower than Si in TMAH, but with a barrier 40 kJ/mol (46%) too high. That of Ge in H₂O₂ is 57 (83%) too high, which wrongly makes it slower than Si there, though it really etches far faster. In our own tests, three new searches in place of the one, with an earlier and less thorough way of following them up, moved 102 barriers by 4 kJ/mol (6%) on average, 13 of them by over 10, and by at most 26. Converging and vibrating the structures again in a triple-zeta basis on every atom moved 21 smaller cases' barriers by 1.2 kJ/mol (1.4%) on average, and by at most 4. The forces leave out the grid's response. Adding it, on a finer grid, moved 34 structures' free energies by 0.3 kJ/mol on average (0.4% of a typical barrier), and by at most 3.", "separate_reactants": {"about": "The zero of every level is the cluster alone at 1 mol/L, and the etchant together with its waters at 11.1 mol/L, which is pure water's 55.3 shared among such clusters, each in the continuum.", "cluster": {"centre": "Ge2", "centre's_charge": 0.15, "centre's_neighbours": [{"atoms": "Ge2–Ge3", "group": "GeH₃, which leaves", "length_ang": 2.437, "bond_order": 0.99, "charge": 0.28}, {"atoms": "Ge2–Ge1", "group": "GeH₃", "length_ang": 2.437, "bond_order": 0.99, "charge": 0.28, "angle_from_the_leaving_atom": 111}, {"atoms": "Ge2–H7", "group": "H", "length_ang": 1.546, "bond_order": 0.97, "charge": -0.08, "angle_from_the_leaving_atom": 110}, {"atoms": "Ge2–H8", "group": "H", "length_ang": 1.546, "bond_order": 0.97, "charge": -0.08, "angle_from_the_leaving_atom": 110}], "highest_filled_eV": -9.348, "lowest_empty_eV": 1.337}, "etchant_with_its_waters": {"molecules": "5 H₂O", "highest_filled_eV": -11.423, "imaginary_modes_counted_as_real_per_cm": ["6i"]}}, "mechanism": "direct: no adduct of the new group was found to lie on the path", "lowest_path_found": [{"point": "the reactants' complex", "molecules": "Ge₃H₈ + 5 H₂O", "free_energy_at_25_C_kJ_per_mol": {"ωB97M-V": 21.8, "PBE0-D3(BJ)": 20.5, "r²SCAN-D4": 21.1, "LC-ωPBE-D3(BJ)": 19.9, "ωB97M-V in C-PCM": 42.6}, "energy_without_thermal_terms_by_ωB97M-V_kJ_per_mol": -29.8, "centre": "Ge2", "centre's_charge": 0.14, "centre's_neighbours": [{"atoms": "Ge2–Ge3", "group": "GeH₃, which leaves", "length_ang": 2.436, "bond_order": 1.0, "charge": 0.27}, {"atoms": "Ge2–Ge1", "group": "GeH₃", "length_ang": 2.437, "bond_order": 0.99, "charge": 0.27, "angle_from_the_leaving_atom": 111}, {"atoms": "Ge2–H12", "group": "H", "length_ang": 1.547, "bond_order": 0.97, "charge": -0.07, "angle_from_the_leaving_atom": 109}, {"atoms": "Ge2–H13", "group": "H", "length_ang": 1.542, "bond_order": 0.96, "charge": -0.08, "angle_from_the_leaving_atom": 110}]}, {"point": "saddle 1", "what": "Between the two ends of its descents, Ge2–O4 forms, Ge2–Ge3 breaks, H17 moves from O4 to O8 and H26 moves from O8 to O6.", "unstable_mode_per_cm": "60i", "that_mode_mostly_changes": ["Ge2–Ge3"], "free_energy_at_25_C_kJ_per_mol": {"ωB97M-V": 171.7, "PBE0-D3(BJ)": 165.8, "r²SCAN-D4": 160.5, "LC-ωPBE-D3(BJ)": 181.0, "ωB97M-V in C-PCM": 187.5}, "energy_without_thermal_terms_by_ωB97M-V_kJ_per_mol": 124.0, "centre": "Ge2", "centre's_charge": 0.55, "centre's_neighbours": [{"atoms": "Ge2–Ge3", "group": "GeH₃, which leaves", "length_ang": 3.054, "bond_order": 0.35, "charge": -0.28}, {"atoms": "Ge2–Ge1", "group": "GeH₃", "length_ang": 2.429, "bond_order": 0.97, "charge": 0.24, "angle_from_the_leaving_atom": 84}, {"atoms": "Ge2–O4", "group": "OH", "length_ang": 1.95, "bond_order": 0.52, "charge": -0.88, "hydrogen_bonds_accepted": 1, "angle_from_the_leaving_atom": 175}, {"atoms": "Ge2–H12", "group": "H", "length_ang": 1.539, "bond_order": 0.93, "charge": -0.09, "angle_from_the_leaving_atom": 78}, {"atoms": "Ge2–H13", "group": "H", "length_ang": 1.532, "bond_order": 0.94, "charge": -0.09, "angle_from_the_leaving_atom": 85}], "other_changing_bonds": [{"atoms": "O6–H26", "length_ang": 1.048, "bond_order": 0.61}, {"atoms": "O8–H26", "length_ang": 1.471, "bond_order": 0.23}]}, {"point": "intermediate 1", "what": "an intermediate with the bond broken and a new group on the centre", "molecules": "Ge₂H₆O + GeH₃⁻ + H₃O⁺ + 3 H₂O", "free_energy_at_25_C_kJ_per_mol": {"ωB97M-V": 166.9, "PBE0-D3(BJ)": 162.0, "r²SCAN-D4": 154.6, "LC-ωPBE-D3(BJ)": 179.7, "ωB97M-V in C-PCM": 184.9}, "energy_without_thermal_terms_by_ωB97M-V_kJ_per_mol": 116.4, "centre": "Ge2", "centre's_charge": 0.69, "centre's_neighbours": [{"atoms": "Ge2–Ge3", "group": "GeH₃, which leaves", "length_ang": 6.111, "bond_order": 0, "charge": -0.33}, {"atoms": "Ge2–Ge1", "group": "GeH₃", "length_ang": 2.437, "bond_order": 0.97, "charge": 0.26, "angle_from_the_leaving_atom": 99}, {"atoms": "Ge2–O7", "group": "OH", "length_ang": 1.848, "bond_order": 0.7, "charge": -0.82, "hydrogen_bonds_accepted": 1, "angle_from_the_leaving_atom": 13}, {"atoms": "Ge2–H12", "group": "H", "length_ang": 1.541, "bond_order": 0.95, "charge": -0.09, "angle_from_the_leaving_atom": 103}, {"atoms": "Ge2–H13", "group": "H", "length_ang": 1.541, "bond_order": 0.94, "charge": -0.09, "angle_from_the_leaving_atom": 116}]}, {"point": "saddle 2", "what": "Between the two ends of its descents, H26 moves from O8 to Ge3.", "unstable_mode_per_cm": "729i", "that_mode_mostly_changes": ["Ge3–H26", "O8–H26"], "free_energy_at_25_C_kJ_per_mol": {"ωB97M-V": 159.2, "PBE0-D3(BJ)": 153.4, "r²SCAN-D4": 145.0, "LC-ωPBE-D3(BJ)": 168.3, "ωB97M-V in C-PCM": 173.9}, "energy_without_thermal_terms_by_ωB97M-V_kJ_per_mol": 118.9, "note": "By ωB97M-V, with the thermal terms, it lies under a neighbouring minimum, and so is no barrier from that side.", "centre": "Ge2", "centre's_charge": 0.69, "centre's_neighbours": [{"atoms": "Ge2–Ge3", "group": "GeH₃, which leaves", "length_ang": 6.184, "bond_order": 0, "charge": -0.2}, {"atoms": "Ge2–Ge1", "group": "GeH₃", "length_ang": 2.432, "bond_order": 0.98, "charge": 0.28, "angle_from_the_leaving_atom": 93}, {"atoms": "Ge2–O7", "group": "OH", "length_ang": 1.859, "bond_order": 0.68, "charge": -0.8, "hydrogen_bonds_accepted": 2, "angle_from_the_leaving_atom": 13}, {"atoms": "Ge2–H12", "group": "H", "length_ang": 1.541, "bond_order": 0.94, "charge": -0.09, "angle_from_the_leaving_atom": 107}, {"atoms": "Ge2–H13", "group": "H", "length_ang": 1.541, "bond_order": 0.94, "charge": -0.09, "angle_from_the_leaving_atom": 115}], "other_changing_bonds": [{"atoms": "Ge3–H26", "length_ang": 1.945, "bond_order": 0.45}, {"atoms": "O8–H26", "length_ang": 1.162, "bond_order": 0.47}], "other_imaginary_modes_counted_as_real_per_cm": ["10i"]}, {"point": "the products' complex", "molecules": "Ge₂H₆O + GeH₄ + 4 H₂O", "free_energy_at_25_C_kJ_per_mol": {"ωB97M-V": 41.1, "PBE0-D3(BJ)": 50.5, "r²SCAN-D4": 43.7, "LC-ωPBE-D3(BJ)": 41.7, "ωB97M-V in C-PCM": 52.8}, "energy_without_thermal_terms_by_ωB97M-V_kJ_per_mol": -2.3, "centre": "Ge2", "centre's_charge": 0.69, "centre's_neighbours": [{"atoms": "Ge2–Ge3", "group": "GeH₄, which leaves", "length_ang": 4.433, "bond_order": 0, "charge": 0.39}, {"atoms": "Ge2–Ge1", "group": "GeH₃", "length_ang": 2.438, "bond_order": 0.97, "charge": 0.24}, {"atoms": "Ge2–O7", "group": "OH", "length_ang": 1.835, "bond_order": 0.73, "charge": -0.86, "hydrogen_bonds_accepted": 1}, {"atoms": "Ge2–H12", "group": "H", "length_ang": 1.546, "bond_order": 0.93, "charge": -0.1}, {"atoms": "Ge2–H13", "group": "H", "length_ang": 1.538, "bond_order": 0.95, "charge": -0.09}], "imaginary_modes_counted_as_real_per_cm": ["18i"]}], "barrier": {"at_25_C_kJ_per_mol": {"ωB97M-V": 171.7, "PBE0-D3(BJ)": 165.8, "r²SCAN-D4": 160.5, "LC-ωPBE-D3(BJ)": 181.0, "ωB97M-V in C-PCM": 187.5}, "range_over_the_methods_kJ_per_mol": 27.0, "that_range_as_percent_of_ωB97M-V's_barrier": 16, "by_ωB97M-V_it_runs": "from the separate reactants to saddle 1", "its_parts_by_ωB97M-V_kJ_per_mol": {"energy_in_a_vacuum": 185.4, "the_continuum": -61.4, "zero_point_energy": -1.7, "thermal_enthalpy": -0.3, "minus_T_times_entropy": 49.7}, "the_same_rise_by_the_structures'_B3LYP-D4_kJ_per_mol": 179.8}, "rates": [{"celsius": 25, "barrier_by_ωB97M-V_kJ_per_mol": 171.7, "log10_of_the_rate_per_second_in_pure_water": {"ωB97M-V": -17.3, "PBE0-D3(BJ)": -16.3, "r²SCAN-D4": -15.3, "LC-ωPBE-D3(BJ)": -18.9, "ωB97M-V in C-PCM": -20.1}}, {"celsius": 80, "barrier_by_ωB97M-V_kJ_per_mol": 181.5, "log10_of_the_rate_per_second_in_pure_water": {"ωB97M-V": -14.0, "PBE0-D3(BJ)": -13.1, "r²SCAN-D4": -12.3, "LC-ωPBE-D3(BJ)": -15.3, "ωB97M-V in C-PCM": -16.3}}, {"celsius": 160, "barrier_by_ωB97M-V_kJ_per_mol": 195.7, "log10_of_the_rate_per_second_in_pure_water": {"ωB97M-V": -10.6, "PBE0-D3(BJ)": -9.9, "r²SCAN-D4": -9.3, "LC-ωPBE-D3(BJ)": -11.8, "ωB97M-V in C-PCM": -12.5}}], "net_reaction": {"about": "That bond's reaction with the neutral reagent, between separate molecules in the continuum with no explicit water, each at 1 mol/L but for water, which is pure. Against eight measured equilibria, ωB97M-V's net reactions are 28 kJ/mol (109%) too favourable for the four in which HF replaces a borate's OH, and 6 (47%) off on average for the rest.", "smiles": "O + [GeH3][GeH2][GeH3] >> [GeH4] + [OH][GeH2][GeH3]", "free_energy_at_25_C_kJ_per_mol": {"ωB97M-V": 8.3, "PBE0-D3(BJ)": 20.3, "r²SCAN-D4": 10.3, "LC-ωPBE-D3(BJ)": 12.8, "CCSD(T)": 15.0, "ωB97M-V in C-PCM": 9.5}, "energy_without_thermal_terms_by_ωB97M-V_kJ_per_mol": 27.6}, "other_saddles_or_held_points": {"about": "These are the structures' own B3LYP-D4 energies, with no thermal terms, above the reactants' complex. None is on the paths above.", "list": [{"between": ["the products' complex", "an intermediate with the bond broken and a new group on the centre"], "is_a_saddle": true, "energy_kJ_per_mol": 137.7, "changing_bonds_ang": ["Ge–H 1.93", "O–H 1.17"]}, {"between": ["intermediate 1", "an intermediate with the bond broken and a new group on the centre"], "is_a_saddle": true, "energy_kJ_per_mol": 140.1, "changing_bonds_ang": ["O–H 1.22", "O–H 1.20"]}, {"between": ["the reactants' complex", "the products' complex"], "is_a_saddle": true, "energy_kJ_per_mol": 178.1, "changing_bonds_ang": ["Ge–Ge 3.05", "Ge–O 2.01", "Ge–H 2.58"]}]}, "starts_in_the_search": 8745, "series": ["Ge–GeH₃, with H or GeH₃ on the centre, in which what changes is the number of GeH₃ groups on the centre", "Ge(GeH₃)–GeH₃, with H or OH on the centre, in which what changes is the number of OH groups on the centre", "Ge(GeH₃)–GeH₃, with H or F on the centre, in which what changes is the number of F groups on the centre", "MH₂ with two M′H₃ groups, one of which leaves, in which what changes is the elements M and M′", "GeH₂(GeH₃)–GeH₃ with each etchant"], "structures_ang": {"the separate cluster": ["Ge 0.078 -1.775 1.013", "Ge -0.942 0.286 0.205", "Ge 0.616 1.564 -1.163", "H 1.325 -1.458 1.865", "H -0.905 -2.591 1.881", "H 0.518 -2.656 -0.175", "H -2.202 -0.053 -0.624", "H -1.400 1.145 1.406", "H -0.028 2.865 -1.689", "H 1.074 0.728 -2.376", "H 1.867 1.945 -0.344"], "the reactants' complex": ["Ge 2.378 0.306 2.127", "Ge -0.053 0.367 1.952", "Ge -0.981 -1.875 1.738", "O -0.947 2.395 -2.232", "O 1.356 -1.089 -1.393", "O -2.585 0.470 -1.195", "O 1.583 1.627 -1.522", "O -1.218 -1.733 -2.051", "H 2.811 -0.012 3.574", "H 2.963 -0.784 1.205", "H 3.001 1.660 1.722", "H -0.639 1.041 3.215", "H -0.467 1.233 0.745", "H -0.108 -2.742 0.809", "H -2.415 -1.847 1.168", "H -1.028 -2.561 3.120", "H -1.106 3.280 -1.870", "H -0.022 2.164 -1.956", "H 1.515 0.641 -1.441", "H 1.487 -1.372 -0.475", "H -2.013 1.204 -1.536", "H -1.758 -0.965 -1.731", "H -2.449 0.483 -0.235", "H 1.780 1.936 -0.625", "H 0.422 -1.346 -1.607", "H -1.508 -2.483 -1.508"], "saddle 1": ["Ge -1.572 -0.638 0.798", "Ge 0.047 0.976 1.618", "Ge 1.491 -1.482 2.714", "O -0.766 2.642 1.014", "O -1.643 -1.087 -3.014", "O 0.415 0.347 -2.354", "O 1.917 -1.079 -0.802", "O -0.489 2.562 -1.577", "H -2.711 0.060 0.014", "H -0.923 -1.684 -0.128", "H -2.200 -1.381 1.995", "H 0.068 1.256 3.132", "H 1.357 1.256 0.874", "H 2.148 -2.839 2.200", "H 0.567 -2.135 3.830", "H 2.681 -1.048 3.677", "H -0.620 2.638 -0.574", "H -1.698 2.698 1.277", "H -1.923 -1.611 -2.244", "H -1.438 -1.741 -3.701", "H 0.987 -0.160 -1.680", "H -0.383 -0.231 -2.603", "H 2.836 -0.769 -0.817", "H 1.675 -1.093 0.150", "H 0.109 3.284 -1.824", "H 0.068 1.260 -1.975"], "intermediate 1": ["Ge 0.200 2.924 1.753", "Ge -1.648 1.338 1.854", "Ge -0.297 -2.014 -3.074", "O 2.181 0.860 -0.682", "O -0.547 -2.160 0.606", "O -0.192 0.882 -1.670", "O -1.657 0.325 0.309", "O 1.669 -0.716 1.456", "H -0.097 4.095 2.710", "H 1.518 2.253 2.179", "H 0.341 3.468 0.320", "H -1.549 0.314 3.001", "H -3.031 2.018 1.847", "H -1.434 -2.644 -3.994", "H 0.926 -2.714 -3.818", "H -0.414 -3.137 -1.930", "H -0.811 0.713 -0.846", "H 0.770 0.907 -1.306", "H -1.344 -0.597 0.481", "H 0.892 -1.264 1.197", "H -0.245 0.000 -2.224", "H 2.059 0.263 0.106", "H -0.487 -2.538 -0.297", "H 2.795 0.392 -1.270", "H -0.929 -2.859 1.159", "H 1.332 -0.108 2.132"], "saddle 2": ["Ge 1.674 -2.084 -1.805", "Ge 0.683 -3.038 0.199", "Ge -1.976 2.304 1.820", "O 1.348 0.732 1.375", "O -0.792 0.882 -2.247", "O 1.360 2.000 -1.052", "O -0.118 -1.606 1.074", "O -1.931 -0.118 -0.123", "H 0.587 -1.808 -2.859", "H 2.680 -3.101 -2.376", "H 2.405 -0.779 -1.454", "H -0.448 -4.056 -0.047", "H 1.700 -3.602 1.210", "H -2.942 2.391 3.069", "H -2.145 3.783 1.289", "H -0.604 2.510 2.596", "H 1.197 2.935 -0.854", "H 0.741 1.296 1.887", "H -0.460 -1.861 1.947", "H -1.498 0.238 -0.973", "H 1.378 1.550 -0.168", "H -1.255 -0.729 0.308", "H -0.459 0.175 -2.822", "H 0.858 -0.118 1.273", "H 0.021 1.310 -1.863", "H -2.001 0.794 0.594"], "the products' complex": ["Ge -1.323 -1.348 1.156", "Ge -2.231 0.755 0.322", "Ge -0.614 -1.657 -3.028", "O 0.429 1.809 2.764", "O 2.285 -0.105 2.209", "O 0.947 1.723 -1.498", "O -0.934 2.050 0.407", "O 2.512 -0.270 -0.502", "H -1.085 -1.244 2.676", "H -2.323 -2.491 0.891", "H 0.009 -1.673 0.462", "H -3.425 1.265 1.161", "H -2.602 0.745 -1.171", "H -1.759 -2.035 -2.075", "H 0.735 -2.010 -2.379", "H -0.667 -0.147 -3.320", "H -0.164 1.429 3.431", "H 1.106 1.104 2.593", "H 3.164 0.137 2.535", "H 2.385 -0.175 1.224", "H 0.240 1.860 -0.811", "H 0.477 1.362 -2.265", "H -0.762 -2.432 -4.350", "H -0.450 1.998 1.271", "H 1.939 0.445 -0.885", "H 2.111 -1.096 -0.814"]}, "run_times": ["search by a learned potential (OrbMol-v2) plus a model of solvation (26 atoms): 627 s on 32 vCPUs (Intel Xeon).", "convergence of saddles, with the descents to their ends, by B3LYP-D4 in C-PCM water, in PySCF, 6 runs (26 atoms): 662 to 1,759 s each on 8 vCPUs (AMD EPYC, Intel Xeon).", "relaxation of the lowest candidates by B3LYP-D4 in C-PCM water, in PySCF, 4 runs (26 atoms): 43 to 503 s each on 8 vCPUs (AMD EPYC, Intel Xeon).", "vibrations by B3LYP-D4 in C-PCM water, in PySCF, 5 runs (26 atoms): 773 to 1,070 s each on 16 vCPUs (AMD EPYC, Intel Xeon).", "def2-TZVPD single points in PySCF, in four functionals in SMD water, and in ωB97M-V also in C-PCM and a vacuum, 11 runs (3 to 26 atoms): 18 to 1,419 s each on 4 vCPUs (AMD EPYC, Intel Xeon).", "search by a learned potential (OrbMol-v2) plus a model of solvation, 2 runs (11 to 15 atoms): 83 to 538 s each on 16 vCPUs (AMD EPYC).", "relaxation of the lowest candidates by B3LYP-D4 in C-PCM water, in PySCF, 5 runs (3 to 15 atoms): 17 to 165 s each on 4 vCPUs (AMD EPYC).", "vibrations by B3LYP-D4 in C-PCM water, in PySCF, 5 runs (3 to 15 atoms): 7 to 242 s each on 4 vCPUs (AMD EPYC).", "search by a learned potential (OrbMol-v2) plus a model of solvation, 3 runs (3 to 9 atoms): 10 to 26 s each on 4 vCPUs (AMD EPYC)."]}